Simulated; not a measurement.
{"formula": "Co9Se8", "space_group": "Fm-3m", "property": "Bader charges", "method": {"name": "r²SCAN, with Bader's analysis of the density", "program": "our DFT code", "known_error": "In our tests on over 100 crystals, our DFT code's and VASP's mean charges of an element differed by 0.01 e in the median, and by about 0.3 e at most, in perchlorates, where our DFT code's match a calculation with all the electrons."}, "notes": ["Sites are numbered by element in the order of the structure's list, and are given only where an element's atoms differ by 0.05 e or more.", "A Bader charge is not an oxidation state: in a salt it's usually smaller, and in an alloy it also counts how the atoms share the space.", "Our own script averages the atoms' charges, and gives any maximum of the density on a bond between two like atoms of a non-metal or metalloid to those atoms.", "Electrons between the atoms, as in an electride, count as an atom's unless the density has a maximum there.", "The remaining notes are on the crystal's structure and ground state.", "r²SCAN can give a metal moments that are too large, or that the real one lacks, and can choose the wrong order.", "r²SCAN puts the magnetic metals Cr, Fe and Co too low in energy beside many of their compounds, so this crystal's energy above the hull may be too high."], "caution": "The crystal's structure or ground state is in some doubt; see the notes after the results.", "structure": {"cell": {"a": 10.42}, "sites": [["Co", "4a", 0, 0, 0], ["Co", "32f", 0.378, 0.378, 0.378], ["Se", "8c", 0.25, 0.25, 0.25], ["Se", "24e", 0.2358, 0, 0]], "relaxed_in": "r²SCAN", "starting_structure": "a calculated one from the Materials Project"}, "values": {"mean_charges_e": {"Co": 0.44, "Se": -0.5}, "charges_of_unlike_sites_e": {"Co1": 0.54, "Co2": 0.43}, "mean_basin_volumes_Å3": {"Co": 11.9, "Se": 21.9}}, "ground_state": {"method": "r²SCAN", "program": "our DFT code", "energy_above_hull_meV_per_atom": 88, "magnetic_order": "ferrimagnetic", "kind_of_order_is_decided_in_this_method": false}, "notes_on_the_results": {"notes": ["The remaining notes are on the crystal's structure and ground state.", "The magnetic order is undecided, since the lowest states are too close to rank with confidence.", "In its magnetic order, a distortion strains the crystal by up to 0.5% and shifts atoms by up to 0.02 Å, which is averaged out in the structure that is given."]}, "run_times": {"this_property": ["Our DFT code, r²SCAN single point with Bader charges (17 atoms, 300 k-points, spin-polarised): 98 s on 16 vCPUs (AMD EPYC)."]}}